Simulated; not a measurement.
{"formula": "HoSbBr6", "space_group": "C2", "property": "refractive index and optical absorption", "method": {"name": "r²SCAN+rVV10 by independent particles, moved to HSE06's gap, without excitons, local fields, phonons or spin–orbit coupling", "program": "our DFT code", "known_error": "We have no test with 4f electrons held in the core, and in our tests on 54 other crystals with direct gaps over 1.2 eV, it missed the refractive index measured below the gap by 3% on average."}, "notes": ["Local fields would lower the index and the absorption most for light polarised perpendicular to its layers. In our tests on four layered semiconductors, that index less the one within the layers was 0.2 to 0.6 too high, so a large birefringence may be half the real one, and a small one many times too small or of the wrong sign. If p, d or f levels of Sb form a band edge, spin–orbit coupling mixes them, which can shrink the spread between polarisations. The 4f electrons of Ho are held in the core, so every transition from or to them is missing, and the real crystal can absorb light below these onsets.", "The onsets share the error of HSE06's gap. In our tests on six semiconductors with 4f electrons in the core, HSE06's gap was narrower than the measured one, mostly an edge of absorption, by 0.35 eV on average and by up to 0.6.", "Coordinates of k are in the reciprocal axes of the conventional cell.", "The remaining notes are on the crystal's structure and ground state.", "Ho is calculated as trivalent, with its 4f electrons held in the core, so their moment and levels are left out. Its PAW file is pslibrary's, regenerated with an added f projector that was set by agreement with VASP.", "The gap in r²SCAN+rVV10 is usually too narrow, but the 4f levels that are left out, above all Pr's and Tb's, can really lie inside a wide gap, and make the real one narrower still.", "With spin–orbit coupling a gap in r²SCAN+rVV10 is usually too narrow, so it needn't be nearer the real one than the gap without.", "The ground state's values with spin–orbit coupling are our DFT code's without it, plus the changes that VASP finds in r²SCAN, since our DFT code can't add it with our PAW files that hold 4f electrons in the core."], "caution": "Some of these results are doubtful; see the notes after them.", "values": {"refractive_index_at_long_wavelengths": 2.14, "electronic_permittivity": 4.58, "refractive_index_at_589_nm": 2.26, "refractive_index_at_589_nm_by_polarisation": {"perpendicular to the ab plane": 2.2, "along a": 2.28, "along b": 2.28}, "birefringence_at_long_wavelengths": 0.064, "birefringence_at_589_nm": 0.078, "abbe_number": 13, "onset_of_direct_absorption_at_1_per_μm_eV": 3.85, "onset_above_band_gap_eV": 0.08, "onset_of_direct_absorption_at_10_per_μm_eV": 3.94, "direct_absorption_at_589_nm_per_μm": 0, "efficiency_of_an_ideal_solar_cell_0.5_μm_thick_by_direct_absorption_percent": 0.2}, "structure": {"cell": {"a": 7.023, "b": 12.151, "c": 6.744, "beta": 110.14}, "sites": [["Ho", "2a", 0, 0, 0], ["Sb", "2a", 0, 0.3328, 0], ["Br", "4c", 0.2437, 0.9955, 0.7512], ["Br", "4c", 0.236, 0.1644, 0.2546], ["Br", "4c", 0.2483, 0.3393, 0.7507]], "relaxed_in": "r²SCAN+rVV10", "starting_structure": "a calculated one from the Open Quantum Materials Database"}, "ground_state": {"method": "r²SCAN+rVV10", "program": "our DFT code", "energy_above_hull_meV_per_atom": 9, "magnetic_order_without_4f_moments": "none"}, "notes_on_the_results": {"notes": ["Every transition is moved up by 0.48 eV, which makes the least direct gap 3.85 eV, as in HSE06. The band gap in HSE06 is 3.77 eV, and without phonons nothing is absorbed between the two.", "The transition across r²SCAN+rVV10's least direct gap, at a point near k = (0.23, 0.03, 0.28), is allowed: its Kane energy 2|p|²/m is 1.68 eV, as a mean over polarisations.", "Some polarisation reaches 1 per μm at 3.85 eV, and at 3.96 eV all of them do, a spread of 0.10 eV. The first polarisation lies at 50° from a and the last along b, 90° apart.", "Up to 11 eV, the mean ε₂, smoothed by 0.1 eV, has peaks of 11 at 4.2 eV, 8.1 at 6.0 eV and 4.1 at 8.6 eV.", "Spin–orbit coupling, which is left out, narrows the least direct gap by an estimated 0.26 eV, and may move the onsets by as much.", "The remaining notes are on the crystal's structure and ground state.", "The ground state's band edges weren't searched for again with spin–orbit coupling, so its gap with that may be too wide."]}, "run_times": {"this_property": ["Our DFT code, HSE06 single point with band energies (8 atoms, 3×3×3 k-mesh, bands at 7 k-points): 98 s on 16 vCPUs (Intel Xeon).", "Our DFT code, r²SCAN+rVV10 single point with independent-particle optics (8 atoms, 80 k-points, 86 bands, k·p interpolation between the k-points): 1.9 min on 4 vCPUs (Intel Xeon).", "Our DFT code, r²SCAN+rVV10 single point with independent-particle optics (8 atoms, 80 k-points, 1 k-point for the optics, 25 empty bands): 71 s on 4 vCPUs (Intel Xeon).", "Together these used 38 vCPU-minutes."]}}